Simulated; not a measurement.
{"guest": "Ni", "face": "Mo(321)", "about": "Ni in place of Mo, from the face inwards. That bears on whether it gathers at the face of a growing film of Mo, or is buried in it. The face was cut from the crystal with a = 3.15 Å. It has narrow (110) terraces, between close-packed steps.", "method": "Plane-wave PAW DFT in VASP 6.6.1, with its usual datasets at 450 eV. rev-vdW-DF2 made the structures, from the proposals of the learned potential PET-MAD. RPBE, BEEF-vdW and r²SCAN+rVV10 are single points on those, with all lengths scaled to each one's own lattice. The face is an ideal one, in a small cell with no other defect, and energies are electronic unless they say otherwise. The slab is Mo39, 9.9 Å thick with its lowest 12 atoms held, in a cell of 0.56 nm² by 23.6 Å. Its k-mesh is 3×3 for structures and 4×5 shifted for energies, which are extrapolated from a Gaussian smearing of 0.2 eV, and have a dipole correction. The slab's runs have no spin, and each state was tested for a magnet from one start in rev-vdW-DF2. Against rev-vdW-DF2's, lengths are +0.9% in RPBE, +0.6% in BEEF-vdW, +0.0% in r²SCAN+rVV10. The guest is counted from ferromagnetic solid Ni, and the atom that it replaces from solid Mo.", "search": "One Mo atom was replaced in each of 4 of its planes. At each site, PET-MAD relaxed 32 starts up to 1.5 Å off the site, and DFT the lowest one or two that stayed within 2.4 Å of it and left the other atoms on theirs. Any structure in which whole planes of the film had slid was set aside, even if lower, since these values are for the unfaulted film. The guest may be lower between the atoms, on top of the face, or where a neighbour has filled the site, none of which is sought here, and nor is any barrier.", "known_errors": ["Our check against measurements, mostly quoted ones, had only lone atoms in pure metals, with no halogen and only two on a lattice site. It added the interstitials' zero-point energies. For the deepest H's energy against the enthalpy of solution in the bulk, in 14 cases (H), rev-vdW-DF2 was off by a mean 0.11 eV (24% of their mean size), and by 21% in the changes between them, which met our mark. The first figure is 42% in RPBE, 52% in BEEF-vdW and 23% in r²SCAN+rVV10. For the face's state against the deepest, beside the enthalpy of segregation, in 15 cases (C, S, Si and H), rev-vdW-DF2 was off by a mean 0.29 eV (23% of their mean size), and by 56% in the changes between them, which missed our mark. The first figure is 25% in RPBE, 25% in BEEF-vdW and 30% in r²SCAN+rVV10. Those on a lattice site were off by 0.70 eV (50%) and 0.75 eV (79%), against measurements that we had marked beforehand as weak.", "In random samples, the differences between a case's states and tops moved by a mean 0.01 eV (1% of their mean size) and at most 0.10 eV, in 174 cases, with two more k-points each way in rev-vdW-DF2. Lone atoms' formation energies then moved by a mean 0.01 eV (1% of their mean size) and at most 0.14 eV, in 171 cases. The Bader charges' grid wasn't tested.", "Our DFT code, a second code with its own datasets, differed on the energies between states and tops by a mean 0.02 eV (1% of their mean size) and at most 0.14 eV, in 122 cases, and in r²SCAN+rVV10 by a mean 0.02 eV (1% of their mean size) and at most 0.15 eV, in 122 cases. It didn't repeat the formation energies.", "On lattice sites, a larger slab moved those differences in rev-vdW-DF2 by a mean 0.11 eV (13% of their mean size) and at most 0.53 eV, in 18 cases, and the formation energies by a mean 0.09 eV (5% of their mean size) and at most 0.59 eV, in 20 cases.", "Between the atoms, a larger slab moved those differences in rev-vdW-DF2 by a mean 0.08 eV (4% of their mean size) and at most 0.37 eV, in 9 cases, and the formation energies by a mean 0.05 eV (4% of their mean size) and at most 0.20 eV, in 9 cases.", "With three times the starts, on the same potential, 1 of 119 states and 1 of 15 tops were new or over 0.05 eV lower."], "sites": [{"site_under_the_outermost_atoms_Å": 0.0, "the_guest_lies": "in the site", "formation_energy_eV": {"rev-vdW-DF2": -0.42, "RPBE": -0.43, "BEEF-vdW": -0.46, "r²SCAN+rVV10": -0.32, "range": "0.14 eV, 34% of their mean size", "signs": "agree"}, "energy_over_that_at_4.0_Å_eV": {"rev-vdW-DF2": -1.24, "RPBE": -1.23, "BEEF-vdW": -1.28, "r²SCAN+rVV10": -1.31, "range": "0.08 eV, 6% of their mean size", "signs": "agree"}, "in_rev-vdW-DF2": {"move_off_the_site_Å": 0.18, "height_over_the_clean_face's_outermost_atoms_Å": -0.18, "nearest_neighbours_Å": {"Mo": [2.42, 2.58, 2.65, 2.74, 2.79, 2.83, 2.94]}, "bader_charge_e": -0.52, "largest_move_of_a_film_atom_Å": 0.07, "it_and_its_neighbours_Å": "Ni 0.00 0.00 -0.18; Mo -0.89 -0.45 -2.39; Mo 0.95 2.04 -1.45; Mo 0.91 -2.42 -0.76; Mo -2.74 0.02 0.00; Mo 2.78 0.00 0.00; Mo 1.83 -0.43 -2.30; Mo -1.78 1.95 -1.46"}}, {"site_under_the_outermost_atoms_Å": 0.7, "the_guest_lies": "in the site", "formation_energy_eV": {"rev-vdW-DF2": 0.03, "RPBE": 0.02, "BEEF-vdW": -0.01, "r²SCAN+rVV10": 0.17, "range": "0.18 eV, of values near zero", "signs": "too near zero to tell"}, "energy_over_that_at_4.0_Å_eV": {"rev-vdW-DF2": -0.79, "RPBE": -0.79, "BEEF-vdW": -0.83, "r²SCAN+rVV10": -0.83, "range": "0.04 eV, 5% of their mean size", "signs": "agree"}, "in_rev-vdW-DF2": {"move_off_the_site_Å": 0.2, "height_over_the_clean_face's_outermost_atoms_Å": -0.95, "nearest_neighbours_Å": {"Mo": [2.46, 2.62, 2.68, 2.71, 2.72, 2.78, 2.9, 2.94]}, "bader_charge_e": -0.48, "largest_move_of_a_film_atom_Å": 0.07, "it_and_its_neighbours_Å": "Ni 0.00 0.00 -0.95; Mo -0.80 -0.50 -3.22; Mo 1.04 1.97 -2.33; Mo 1.00 -2.44 -1.43; Mo -0.85 2.41 -0.02; Mo -2.71 0.02 -0.75; Mo 2.77 -0.01 -0.74; Mo -1.68 1.92 -2.33; Mo 1.91 -0.46 -3.13"}}, {"site_under_the_outermost_atoms_Å": 2.3, "the_guest_lies": "in the site", "formation_energy_eV": {"rev-vdW-DF2": 0.94, "RPBE": 0.93, "BEEF-vdW": 0.93, "r²SCAN+rVV10": 1.11, "range": "0.18 eV, 18% of their mean size", "signs": "agree"}, "energy_over_that_at_4.0_Å_eV": {"rev-vdW-DF2": 0.12, "RPBE": 0.13, "BEEF-vdW": 0.11, "r²SCAN+rVV10": 0.11, "range": "0.02 eV, 17% of their mean size", "signs": "agree"}, "in_rev-vdW-DF2": {"move_off_the_site_Å": 0.13, "height_over_the_clean_face's_outermost_atoms_Å": -2.45, "nearest_neighbours_Å": {"Mo": [2.63, 2.65, 2.67, 2.68, 2.68, 2.75, 2.77, 2.78, 2.96, 3.0, 3.04, 3.07, 3.09, 3.11]}, "bader_charge_e": -0.36, "largest_move_of_a_film_atom_Å": 0.15, "it_and_its_neighbours_Å": "Ni 0.00 0.00 -2.45; Mo 0.85 0.48 0.00; Mo -0.97 -0.48 -4.87; Mo 0.87 1.96 -4.03; Mo 2.68 0.00 -2.34; Mo 0.87 -2.43 -3.17; Mo -2.75 -0.01 -2.34; Mo -0.98 2.40 -1.48; Mo -1.05 -1.95 -0.77; Mo 1.63 -1.85 -0.82; Mo 1.75 -0.48 -4.84; Mo -1.85 0.44 -0.07; Mo -1.83 1.92 -3.99; Mo 1.72 2.39 -1.49; Mo -1.84 -2.40 -3.16"}}, {"site_under_the_outermost_atoms_Å": 4.0, "the_guest_lies": "in the site", "formation_energy_eV": {"rev-vdW-DF2": 0.82, "RPBE": 0.8, "BEEF-vdW": 0.82, "r²SCAN+rVV10": 0.99, "range": "0.19 eV, 22% of their mean size", "signs": "agree"}, "in_rev-vdW-DF2": {"move_off_the_site_Å": 0.05, "height_over_the_clean_face's_outermost_atoms_Å": -3.99, "nearest_neighbours_Å": {"Mo": [2.67, 2.7, 2.71, 2.72, 2.73, 2.73, 2.78, 2.81, 3.04, 3.04, 3.11, 3.14, 3.16, 3.18]}, "bader_charge_e": -0.41, "largest_move_of_a_film_atom_Å": 0.08, "it_and_its_neighbours_Å": "Ni 0.00 0.00 -3.99; Mo 2.67 -0.01 -4.02; Mo 0.84 0.50 -1.48; Mo 0.83 1.93 -5.71; Mo 0.82 -2.44 -4.88; Mo -0.98 -1.96 -2.37; Mo -0.98 2.42 -3.18; Mo -2.78 0.00 -4.02; Mo -1.00 -0.51 -6.57; Mo 1.72 -1.92 -2.38; Mo 1.73 2.37 -3.19; Mo 1.71 -0.50 -6.55; Mo -1.90 0.46 -1.54; Mo -1.88 1.89 -5.69; Mo -1.88 -2.42 -4.86"}}], "run_times": ["rev-vdW-DF2 single points on a crystal at several volumes in VASP, 2 runs (1 atoms): 353 to 356 s each on 16 vCPUs (AMD EPYC).", "RPBE single points on a crystal at several volumes in VASP, 2 runs (1 atoms): 25 to 41 s each on 16 vCPUs (AMD EPYC).", "BEEF-vdW single points on a crystal at several volumes in VASP, 2 runs (1 atoms): 380 to 420 s each on 16 vCPUs (AMD EPYC).", "r²SCAN+rVV10 single points on a crystal at several volumes in VASP, 2 runs (1 atoms): 94 to 106 s each on 16 vCPUs (AMD EPYC).", "a search with the learned potential PET-MAD, 5 runs (39 atoms): 24 to 47 s each on 16 vCPUs (AMD EPYC, Intel Xeon).", "rev-vdW-DF2 relaxation of a slab in VASP, with the learned potential PET-MAD choosing the steps, 6 runs (39 atoms): 599 to 1,253 s each on 16 vCPUs (AMD EPYC, Intel Xeon).", "rev-vdW-DF2 single point on a slab in VASP, with Bader's charges by critic2, 5 runs (39 atoms): 512 to 940 s each on 16 vCPUs (AMD EPYC, Intel Xeon).", "RPBE, BEEF-vdW and r²SCAN+rVV10 single points on a slab in VASP, 5 runs (39 atoms): 2,562 to 3,858 s each on 16 vCPUs (AMD EPYC, Intel Xeon).", "rev-vdW-DF2 test for spin in VASP, 5 runs (39 atoms): 930 to 1,516 s each on 16 vCPUs (AMD EPYC, Intel Xeon)."]}